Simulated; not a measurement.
{"formula": "Mg3VO4", "space_group": "Cmmm", "property": "altermagnetism and spin splitting", "method": {"name": "r²SCAN+U (U = 1 eV on V)", "program": "dft", "known_error": "Its classing of a given order agreed with a second analysis for all 137 antiferromagnets in our tests, so it is as sure as the calculated order and structure."}, "notes": ["These values belong to the calculated collinear order, which may well not be the real one, and another order would have others.", "The remaining notes are on the crystal's structure and ground state.", "In our tests on oxides, the gap in r²SCAN with a U missed measured ones by 0.5 eV on average, and was about as often too wide as too narrow.", "r²SCAN+U can choose the wrong magnetic order, or give one to a crystal that really has none."], "caution": "The crystal's structure or ground state is in some doubt; see the notes after the results.", "values": {"is_altermagnet": false, "largest_spin_moment_within_a_sphere_μB": 2.2}, "structure": {"cell": {"a": 6.017, "b": 8.494, "c": 2.976}, "sites": [["Mg", "2a", 0, 0, 0], ["Mg", "4f", 0.25, 0.25, 0.5], ["V", "2b", 0.5, 0, 0], ["O", "4h", 0.2414, 0, 0.5], ["O", "4i", 0, 0.2467, 0]], "relaxed_in": "r²SCAN+U (U = 1 eV on V)", "starting_structure": "a calculated one from the Open Quantum Materials Database"}, "ground_state": {"method": "r²SCAN+U", "program": "dft", "energy_above_hull_meV_per_atom": 6, "magnetic_order": "antiferromagnetic"}, "notes_on_the_results": {"notes": ["In the calculated order, spins are opposed in all of the V–V pairs at 2.98 Å. The real crystal's pattern can be another.", "It isn't an altermagnet, since a translation takes one spin's atoms to the other's, which makes the two spins' bands the same at every k-point. None of the orders that were searched is one.", "The remaining notes are on the crystal's structure and ground state.", "The lowest calculated mixture of competing phases rests on the fitted energy of V, with which that metal's compounds are usually off by 0.1 eV for each of its atoms, and seldom by over 0.3. Alloys and other metal-rich compounds of V are left out in r²SCAN+U, and one of them might lower the mixture."]}}